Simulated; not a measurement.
{"formula": "HfSiS", "space_group": "P4/nmm", "property": "Seebeck coefficient against doping and temperature", "of": {"carriers": "electrons"}, "method": {"name": "Boltzmann equation at a constant relaxation time, on r²SCAN's bands with spin–orbit coupling", "program": "The DFT code and BoltzTraP2 26.3.1", "known_error": "In our tests on six undoped semimetals at 300 K, it had the wrong sign in four, and missed the measured coefficients by 9 to 177 μV/K. In later tests with the DFT code on ScAs and WSi₂, whose bands overlap by over 1 eV, it had the right signs, and missed their small coefficients by up to 7 μV/K. Our only test on a doped crystal whose bands overlap by over 0.1 eV in r²SCAN was Cu₃SbSe₄, which is really a semiconductor, and there it missed measured coefficients by up to 340 μV/K."}, "notes": ["BoltzTraP2 interpolated the bands from 687 k-points that symmetry leaves distinct, and misses further points near the edges by about 13 meV.", "Each mass is that of one parabolic band with as many electrons and the same conductivity or Seebeck coefficient. Those are of the electrons alone, and count the undoped crystal's own among them.", "The values without an axis are for grains of all orientations side by side.", "While one sign of carrier conducts, the coefficient depends on how the relaxation time changes with energy, and not on its length. The second set of values has scattering in proportion to the density of states, which in doped crystals missed measurements by more, nearly always falling short, and sometimes had the wrong sign. Among undoped semimetals it had the measured sign in CoSi, NbP, NbAs, TaAs and ScAs, but on r²SCAN's bands not in Fe₂VAl.", "Doping only moves the Fermi level in the static crystal's bands, which is crude at 10²¹ per cm³. Phonon drag and polarons are left out, and whether the crystal can be so doped or so heated isn't calculated."], "caution": "Some of these results are doubtful; see the notes after them.", "values": {"seebeck_coefficient_microvolt_per_K": null}, "structure": {"origin_choice": 2, "cell": {"a": 3.528, "c": 8.019}, "sites": [["Hf", "2c", 0.25, 0.25, 0.2679], ["Si", "2a", 0.75, 0.25, 0], ["S", "2c", 0.25, 0.25, 0.6211]], "relaxed_in": "r²SCAN", "starting_structure": "a measured one from the Crystallography Open Database"}, "ground_state": {"method": "r²SCAN", "program": "dft", "energy_above_hull_meV_per_atom": 0, "magnetic_order": "none"}, "notes_on_the_results": {"notes": ["The interpolation misses further points near the edges by about 13 meV, which is more than our check allows. So the figures are only a guide, and aren't counted as this crystal's values.", "The undoped crystal's own electrons and holes change the coefficient by 10 μV/K or more up to 10²¹ per cm³ at 300 K, up to 10²¹ at 600 K and up to 10²¹ at 900 K, and the second set's often at heavier doping and lower temperature too. Those values, of which some even have their sign reversed, hang on the overlap, and on giving electrons and holes the same relaxation time. r²SCAN can close a real gap.", "The bands have an overlap of 0.41 eV, against an overlap of 0.49 eV without spin–orbit coupling. A narrow gap or an overlap can change much with the method, and these results with it.", "Within 0.3 eV of their bottom, the conduction bands have minima at a point near k = (0.27, 0.06, 0.5) (8 valleys), at a point near k = (0.21, 0.12, 0.5) (8 valleys, 0.02 eV higher), at Γ (one valley, 0.19 eV higher), at a point near k = (0.41, 0.01, 0) (4 valleys, 0.22 eV higher) and further off at other points. Here k is in the reciprocal axes of the conventional cell. Valleys with a barrier of under 15 meV between them count as one.", "If the real crystal has a gap, even HSE06 may leave it too narrow or closed, since the structure was relaxed without one, which can move the bonds that set it.", "The undoped values hang on the overlap, and the coefficient above all on the assumption that electrons and holes have the same relaxation time.", "The highest power factor is sought among the dopings of 10¹⁷ to 10²¹ per cm³ that give the coefficient the carriers' own sign, and leave the Fermi level within 0.5 eV of the overlap. At 300, 600 and 900 K it is still rising at one of those limits. At 300, 600 and 900 K its coefficient is under 100 μV/K in size, so the carriers' own conduction of heat would leave a poor thermoelectric."]}, "run_times": {"this_property": ["r²SCAN+SOC single point with band energies, 4 runs (6 atoms, 576 k-points): from 12 s (bands at 50 k-points) to 28 s (bands at 263 k-points) on 16 vCPUs (AMD EPYC), summing to 86 s.", "BoltzTraP2, band interpolation and Boltzmann transport (6 atoms, 6 bands, 687 irreducible k-points): 26 s on 4 vCPUs (AMD EPYC).", "BoltzTraP2, band interpolation and search for valleys (6 atoms, 6 bands, 687 irreducible k-points): 24 s on 4 vCPUs (AMD EPYC).", "Together these used 26 vCPU-minutes."]}}